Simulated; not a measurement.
{"formula": "Ba2Gd(CO3)2F3", "space_group": "Pbcn", "property": "lattice thermal conductivity", "of": {"temperature_K": 300}, "method": {"name": "the phonons' Boltzmann equation with three-phonon, four-phonon and isotope scattering but none by spins, and wave-like tunnelling between branches, on forces from r²SCAN", "program": "The DFT code, phono3py 4.13 and FourPhonon 1.3, with our own scripts for the force constants", "known_error": "In our test of r²SCAN near 300 K on 44 crystals that are bonded in three dimensions, it lay typically 13% above single crystals' measured values and 50% above polycrystals', and one in ten was off by a factor of 2. None of those was a metal or a magnet, or held hydrogen."}, "notes": ["The conductivity is a mean over directions, for the perfect lattice as it is at 0 K, whether or not that survives to this temperature.", "The force constants were fitted to the forces in 36 randomly displaced supercells, with Born charges found by perturbation theory with PBEsol, on the crystal as relaxed in that.", "The forces are those of the ferromagnetic state that was calculated, at 0 K. Heat that the spins carry is left out, and so is their scattering of phonons. That scattering would lower the lattice's part, above all where the spins are disordered. In our test at 300 K, MnF₂, MnO and MnTe, and NiO and Fe₂O₃ with a U, came out at 0.7 to 1.4 times their measured conductivities, but Cr₂O₃ at 3.4 times.", "The strongest bonds set the cubic forces' share, which says little of a loosely held atom.", "The carriers' medians are weighted by the heat that each mode carries, and that of the free path needn't be the product of the other two. These medians follow whichever modes still carry the heat, so more scattering can raise them.", "Branches are counted from the lowest at each wavevector.", "The phonons' mesh has 75 wavevectors, and a listed mode's share of the heat is that of all its equivalent wavevectors together. The modes nearest Γ also stand for the longer waves that the mesh misses, so their shares, and those of the lowest frequencies, depend on the mesh. The four-phonon rates are sampled at random, so the lifetime and share of a mode that is scattered mostly that way can be far off.", "Tunnelling between branches is in the conductivity, and is left out of the shares of the heat and of the medians.", "The heat capacity and the diffusivity too are the vibrations' alone.", "Wavevectors q are in the reciprocal axes of the conventional cell.", "The remaining notes are on the crystal's structure and ground state.", "The gap in r²SCAN is typically 20 to 30% too narrow, by our tests.", "r²SCAN can choose the wrong magnetic order, or give one to a crystal that really has none."], "caution": "Some of these results are doubtful; see the notes after them.", "structure": {"cell": {"a": 9.521, "b": 6.97, "c": 11.871}, "sites": [["Ba", "8d", 0.1201, 0.2393, 0.0712], ["Gd", "4c", 0, 0.7734, 0.25], ["C", "8d", 0.1944, 0.4791, 0.3219], ["O", "8d", 0.0888, 0.4803, 0.8861], ["O", "8d", 0.1897, 0.4585, 0.7191], ["O", "8d", 0.2025, 0.1181, 0.8583], ["F", "4c", 0, 0.1059, 0.25], ["F", "8d", 0.0956, 0.1493, 0.5756]], "relaxed_in": "r²SCAN", "starting_structure": "a measured one from the Crystallography Open Database"}, "values": {"conductivity_W_per_m_K": 1.6, "conductivity_by_axis_W_per_m_K": {"a": 1.5, "b": 1.6, "c": 1.6}, "isotopically_pure_conductivity_W_per_m_K": 1.6, "conductivity_in_100_nm_grains_W_per_m_K": 1.3, "conductivity_by_axis_within_one_100_nm_grain_W_per_m_K": {"a": 1.3, "b": 1.3, "c": 1.3}, "frequency_below_which_heat_is_carried_in_100_nm_grains_cm-1": {"50%": 45, "90%": 105}, "percent_of_heat_by_the_lowest_three_branches_in_100_nm_grains": 62, "lattice_thermal_diffusivity_mm2_per_s": 0.73, "isochoric_heat_capacity_MJ_per_m3_K": 2.13, "heat_carriers": {"median_free_path_nm": 21, "median_speed_km_per_s": 2.2, "median_lifetime_ps": 8.0, "percent_of_heat_capacity_that_carries_half_the_heat": 0.61}, "frequency_below_which_heat_is_carried_cm-1": {"50%": 39, "90%": 92}, "percent_of_heat_by_frequency_cm-1": {"0 to 40": 51, "40 to 60": 26, "60 to 80": 10, "80 to 100": 4, "100 to 120": 2, "120 to 140": 1, "140 to 160": 0, "over 160": 5}, "percent_of_heat_by_branch": {"1": 26, "2": 26, "3": 16, "4": 5, "5": 7, "6": 1, "7 to 168": 18}, "modes_that_carry_the_most_heat": [{"branch": 3, "at": "q = (0, 1/5, 0)", "equivalent_wavevectors": 2, "frequency_cm-1": 38, "speed_km_per_s": 3.9, "lifetime_ps": 13, "percent_of_heat": 4.8}, {"branch": 3, "at": "q = (1/5, 0, 0)", "equivalent_wavevectors": 2, "frequency_cm-1": 32, "speed_km_per_s": 4.5, "lifetime_ps": 14, "percent_of_heat": 4.3}, {"branch": 2, "at": "q = (0, 0, 1/3)", "equivalent_wavevectors": 2, "frequency_cm-1": 25, "speed_km_per_s": 2.5, "lifetime_ps": 24, "percent_of_heat": 3.8}, {"branch": 2, "at": "q = (0, 1/5, 0)", "equivalent_wavevectors": 2, "frequency_cm-1": 25, "speed_km_per_s": 2.5, "lifetime_ps": 23, "percent_of_heat": 3.6}, {"branch": 1, "at": "q = (1/5, 0, 1/3)", "equivalent_wavevectors": 4, "frequency_cm-1": 28, "speed_km_per_s": 2.4, "lifetime_ps": 16, "percent_of_heat": 3.4}, {"branch": 1, "at": "q = (1/5, 1/5, 1/3)", "equivalent_wavevectors": 8, "frequency_cm-1": 31, "speed_km_per_s": 2.1, "lifetime_ps": 12, "percent_of_heat": 3.4}, {"branch": 5, "at": "q = (0, 1/5, 1/3)", "equivalent_wavevectors": 4, "frequency_cm-1": 61, "speed_km_per_s": 3.8, "lifetime_ps": 5.7, "percent_of_heat": 3.2}, {"branch": 2, "at": "q = (1/5, 1/5, 0)", "equivalent_wavevectors": 4, "frequency_cm-1": 30, "speed_km_per_s": 2.4, "lifetime_ps": 14, "percent_of_heat": 3.2}], "heat_capacity_weighted_anharmonic_linewidth_percent_of_frequency": 3.1, "cubic_forces_at_classical_thermal_displacements_percent_of_harmonic": 14, "four_phonon_percent_of_heat_carrying_phonons_scattering": 17, "tunnelling_percent_of_conductivity": 21}, "ground_state": {"method": "r²SCAN", "program": "dft", "energy_above_hull_meV_per_atom": 0, "magnetic_order": "ferromagnetic", "kind_of_order_is_decided_in_this_method": false}, "notes_on_the_results": {"notes": ["The conductivity would be 17% higher without four-phonon scattering, and unchanged in the relaxation-time approximation.", "Our own correction for the longest sound waves, which phono3py's mesh samples poorly, gives 17% of the conductivity.", "The grains' walls are taken to scatter every phonon. The conductivity in grains includes 0.33 W/(m K) of tunnelling, which was calculated again with the walls' scattering added to the modes' widths. The values by axis within one grain include tunnelling.", "Tunnelling isn't calculated again for the mean values without four-phonon scattering and with one isotope of each element, but is held at 0.33 W/(m K).", "By the fitted force constants, the lowest optical mode at Γ is 52 cm⁻¹, moving the atoms mostly along a, with 41% of its kinetic energy on Gd, 30% on Ba and 18% on O; and the lowest mode of the waves that double the cell, at q = (0, 0, 1/2), is 29 cm⁻¹, moving the atoms mostly along a, with 45% of its kinetic energy on Ba, 28% on Gd and 16% on O. Under 40 cm⁻¹ the fit can be off by tens of cm⁻¹, and can hide a weak instability. A mode can be low because its atoms are heavy, so these shares needn't show which atom is held most loosely.", "A separate calculation of its harmonic spectrum, by frozen waves, found no imaginary mode at its own wavevectors.", "The remaining notes are on the crystal's structure and ground state.", "The magnetic order is undecided, since the lowest states are too close to rank with confidence."]}, "run_times": {"this_property": ["Drawing of randomly displaced supercells: 5 s on 4 vCPUs (AMD EPYC).", "r²SCAN single point, 40 runs (spin-polarised): from 20 s (168 atoms, 1 k-point) to 2.4 min (280 atoms, 2 k-points) on 16 vCPUs (AMD EPYC), summing to 46 min.", "PBEsol single point (56 atoms, 12 k-points, spin-polarised): 36 s on 4 vCPUs (AMD EPYC).", "PBEsol single point (56 atoms, 48 k-points, spin-polarised): 34 s on 16 vCPUs (AMD EPYC).", "PBEsol relaxation (56 atoms, 12 k-points, spin-polarised, 6 steps): 20 s on 16 vCPUs (AMD EPYC).", "PBEsol single point with band energies, 3 runs (56 atoms, 48 k-points, spin-polarised): from 43 s (bands at 8 k-points) to 71 s (bands at 46 k-points) on 16 vCPUs (AMD EPYC), summing to 2.8 min.", "PBEsol DFPT permittivity and Born charges with their ground state (56 atoms, 12 k-points, further k-points of its own for the field's response, spin-polarised): 99 s on 16 vCPUs (AMD EPYC).", "phono3py and FourPhonon, phonon Boltzmann transport with three-phonon scattering and randomly sampled four-phonon processes, after a fit of force constants to given forces (56 atoms, 75 three-phonon q-points): 9.6 min on 16 vCPUs (AMD EPYC).", "Together these used 16 vCPU-hours."]}}